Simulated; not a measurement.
{"formula": "Ba2AgGa4Al3", "space_group": "P-4m2", "property": "optical response and colour of a metal", "method": {"name": "r²SCAN", "program": "dft", "known_error": "In our tests on 21 metals, its reflectance near 633 nm missed the measured one by 4 percentage points in the median, but by 19 to 28 in copper, TiN and AuAl₂, and in an earlier test by 38 in VN."}, "notes": ["The spectrum is that of independent particles, without local fields or spin–orbit coupling. The free electrons' damping isn't calculated, but taken as 0.1 eV. The transitions between bands are smeared by 0.1 eV, and their lifetimes, which would smooth peaks and dips, are left out.", "A reflectance is a flat surface's at normal incidence, and the colour is that of its mirror reflection in daylight. They and ε are means over polarisations. The film is free-standing and has that mean ε, and the sunlight is AM1.5G. The sphere is far smaller than the wavelength, and a value for a range is a mean over photon energy.", "The lowest plasmon is taken as the first energy at which ε₁ rises through zero with an ε₂ under 2, or under 5 if that zero is sharp. The strongest peak of energy loss can lie far higher. Over 8 eV ε₁ often grazes zero, so the plasmon can be many eV wide, and another zero could have counted. Its energy hasn't been tested against measurement."], "structure": {"cell": {"a": 4.553, "c": 11.035}, "sites": [["Ba", "2g", 0, 0.5, 0.2536], ["Ag", "1a", 0, 0, 0], ["Ga", "1c", 0.5, 0.5, 0.5], ["Ga", "1d", 0, 0, 0.5], ["Ga", "2g", 0, 0.5, 0.8701], ["Al", "1b", 0.5, 0.5, 0], ["Al", "2g", 0, 0.5, 0.6278]], "relaxed_in": "r²SCAN", "starting_structure": "a calculated one from the Alexandria database"}, "values": {"unscreened_plasma_energy_of_free_electrons_eV": 4.16, "least_unscreened_plasma_energy_over_polarisations_eV": 3.15, "polarisation_of_plasmon_and_onset": "across c", "lowest_plasmon_eV": 11.81, "interband_onset_eV": null, "reflectance_percent": {"450 nm": 57, "550 nm": 58, "633 nm": 54, "650 nm": 54}, "permittivity_at_633_nm": {"ε1": 1.7, "ε2": 23}, "interband_ε2": {"0.5 eV": 53, "0.75 eV": 35, "1 eV": 28, "1.25 eV": 19, "1.5 eV": 21, "2 eV": 22, "3 eV": 17, "5 eV": 5.0}, "colour_CIELAB": {"L*": 80, "a*": -2, "b*": 0, "C*": 2}, "sunlight_absorbed_by_an_opaque_piece_percent": 40, "daylight_through_a_10_nm_film_percent": 19, "width_of_hyperbolic_range_eV": 0.0, "absorption_of_a_small_sphere_in_water_um2_per_um3": {"400 to 700 nm": 13, "700 to 1350 nm": 6.0}, "mean_interband_ε2_from_800_to_2500_nm": 29}, "ground_state": {"method": "r²SCAN", "program": "dft", "energy_above_hull_meV_per_atom": 35, "magnetic_order": "none"}, "notes_on_the_results": {"notes": ["The free electrons' plasma energy is 4.16 eV (4.6 across c and 3.1 along c). The plasmon is given for light polarised across c, where the crystal conducts best. That polarisation's ε₁ first rises through zero at 1.38 eV, but with an ε₂ of 22 that is too damped to count as a plasmon. The lowest zero that is sharp, or has little loss, is the plasmon at 11.81 eV.", "For light polarised across c, the ε₂ of the transitions between bands is already over 1 at 0.3 eV, the lowest energy that is looked at, so no onset is given. A clear window, in which it stays under 1 just above the plasmon, is looked for only where the plasmon lies under 5 eV.", "At 633 nm, depending on the polarisation, it reflects 56% across c and 52% along c, a contrast of 4 points.", "The absorption of a small sphere of it in water has no strong, clear peak between 0.5 and 5 eV, but rises to 103 μm² per μm³ by 5 eV. The sphere's plasmon needs ε₁ near −3.5 and a small ε₂.", "From 2.43 eV to 2.69 eV, ε₁ is negative for one polarisation and positive for another, and that is the widest of several such stretches. But to count as hyperbolic it has to be larger in size than ε₂ in both, and no such range is 0.05 eV wide. Within that stretch it comes nearest at 2.57 eV, where ε is −6.2 + 19i across c and 0.29 + 17i along c."]}, "run_times": {"this_property": ["r²SCAN single point with independent-particle optics (10 atoms, 256 k-points, 128-point k-mesh for the optics, 126 bands, k·p interpolation between the k-points): 83 s on 4 vCPUs (AMD EPYC)."]}}